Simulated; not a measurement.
{"formula": "LiTl2CuS2", "space_group": "Ibam", "property": "relaxed structure and formation energy", "method": {"name": "r²SCAN+rVV10", "program": "our DFT code", "known_error": "On layered crystals in our tests, it missed measured formation enthalpies by 0.08 eV per atom and volumes by 1.9% on average. Its competing phases and elements may have used any of our builds. Put on one zero, their energies agreed within 0.13 meV per atom in nine of ten, but about one magnetic run in fifty ended in another state."}, "notes": ["A learned potential took the relaxation's first steps, and DFT finished it. No distortion of lower symmetry was looked for, except any that an order of spins or orbitals brings, so the crystal may be unstable against one.", "The values with spin–orbit coupling rest on a further run, with no atom moved. All the others leave it out. In our tests on six compounds, our DFT code and VASP differed by 0.01 eV per atom on average in the coupling's effect on the formation energy.", "The hull is built from a list of measured and predicted phases of these elements, in the same method. Most of those were relaxed by a learned potential and then loosely by DFT, which in a few left the potential's cell as it was.", "In our tests the cohesive energies of 22 transition metals missed by 0.4 eV per atom on average, and a compound carries its elements' errors in proportion.", "Without spin–orbit coupling, which lowers free atoms of Tl, Pb, Bi and Po, the cohesive energy is too high.", "The formation energy is relative to bcc Li, hcp Tl, fcc Cu and orthorhombic S₈.", "Our list of phases has no other structure of this formula, so none was compared.", "r²SCAN+rVV10 puts Cu's and Ag's filled d levels too high, so such a compound's gap is typically 0.6 to 1.1 eV too narrow, and can close.", "With spin–orbit coupling a gap in r²SCAN+rVV10 is usually too narrow, so it needn't be nearer the real one than the gap without."], "caution": "Some of these results are doubtful; see the notes after them.", "values": {"formation_energy_eV_per_atom": -0.639, "energy_above_hull_meV_per_atom": 21, "cohesive_energy_eV_per_atom": 3.41, "band_gap_eV": 0.56, "gap_is_direct": false, "least_direct_gap_eV": 0.97, "density_g_per_cm3": 7.23, "volume_Å3_per_atom": 20.8, "magnetic_order": "none", "formation_energy_with_spin_orbit_eV_per_atom": -0.596, "band_gap_with_spin_orbit_eV": 0.45, "least_direct_gap_with_spin_orbit_eV": 0.88, "dimensions_of_bonding": 2, "is_polar": false, "nearest_neighbours_Å": {"Cu–S": 2.39, "Li–S": 2.41, "Tl–S": 3.08}, "neighbours": {"Li": "4 S at 2.41 Å, 2 Li at 2.73 Å, 2 Cu at 2.76 Å and 4 Tl at 3.44 Å [LiS₄ tetrahedron]", "Tl": "4 S (3 at 3.08 and 1 at 3.14 Å), 2 Cu at 3.42 Å, 2 Li at 3.44 Å and 8 Tl at 3.78 to 3.92 Å", "Cu": "4 S at 2.39 Å, 2 Cu at 2.73 Å, 2 Li at 2.76 Å and 4 Tl at 3.42 Å [CuS₄ tetrahedron]", "S": "2 Cu at 2.39 Å, 2 Li at 2.41 Å and 4 Tl (3 at 3.08 and 1 at 3.14 Å)"}, "lowest_mixture_of_other_formulas": [{"formula": "TlCuS", "space_group": "Pnma", "share_of_atoms": 0.5, "formation_energy_eV_per_atom": -0.354, "structure_is_by_analogy": true}, {"formula": "Li2S", "space_group": "Fm-3m", "share_of_atoms": 0.25, "formation_energy_eV_per_atom": -1.511, "structure_is_from": "the Materials Project"}, {"formula": "Tl2S", "space_group": "P3", "share_of_atoms": 0.25, "formation_energy_eV_per_atom": -0.418, "structure_is_from": "the Materials Project"}], "energy_above_that_mixture_meV_per_atom": 21}, "structure": {"cell": {"a": 5.528, "b": 16.52, "c": 5.466}, "sites": [["Li", "4a", 0, 0, 0.25], ["Tl", "8j", 0.2461, 0.3291, 0], ["Cu", "4b", 0.5, 0, 0.25], ["S", "8j", 0.2474, 0.5849, 0]], "relaxed_in": "r²SCAN+rVV10", "before_relaxation": {"source": "a calculated one from the Alexandria database", "space_group": "Ibam", "cell": {"a": 5.622, "b": 17.27, "c": 5.562}, "sites": [["Li", "4a", 0, 0, 0.25], ["Tl", "8j", 0.2452, 0.3364, 0], ["Cu", "4b", 0.5, 0, 0.25], ["S", "8j", 0.2468, 0.5817, 0]]}}, "notes_on_the_results": {"notes": ["With a gap as narrow as this crystal's, r²SCAN+rVV10 can put the wrong valley lowest, as it does in Ge.", "Through its 4 S, Li shares edges with 2 Li, 4 Tl and 2 Cu, and corners with 8 Tl and 4 Cu. Through its 4 S, Tl shares edges with 2 Li, 4 Tl and 2 Cu, and corners with 4 Li, 4 Tl (Tl–S–Tl 125 to 126°) and 4 Cu. Through its 4 S, Cu shares edges with 2 Li, 4 Tl and 2 Cu, and corners with 4 Li and 8 Tl.", "The strongest bonds, judged by their lengths, form layers, and the shortest contact between those is Tl–Tl at 3.78 Å.", "No moments survive from a start with parallel spins.", "The band gap is indirect, from a point near k = (0, 1, 0.29) to a point near k = (0.24, 0, 0). The least direct gap lies at the zone-boundary point k = (0, 1, 0). Here k is in the reciprocal axes of the conventional cell."]}, "run_times": {"relaxation_and_ground_state": ["The learned potential PET-MAD, first guess at the structure, which DFT may not use (12 atoms): 19 s on 4 vCPUs (AMD EPYC).", "Our DFT code, r²SCAN+rVV10 single point, 3 runs (12 atoms): from 12 s (64 k-points) to 27 s (192 k-points) on 4 vCPUs (Intel Xeon), summing to 54 s.", "Our DFT code, r²SCAN+rVV10 relaxation, 2 runs (12 atoms): 8 s (147 k-points, 2 steps) and 14 s (72 k-points, 8 steps) on 16 vCPUs (Intel Xeon).", "Our DFT code, r²SCAN+rVV10 single point with band energies, 2 runs (12 atoms, 120 k-points): 9 s (bands at 39 k-points) and 18 s (bands at 108 k-points) on 16 vCPUs (Intel Xeon).", "Our DFT code, r²SCAN+rVV10 single point with band energies (12 atoms, 120 k-points, bands at 15 k-points): 20 s on 4 vCPUs (Intel Xeon).", "Our DFT code, r²SCAN+rVV10+SOC single point with band energies, 2 runs (12 atoms, 64 k-points): 17 s (bands at 11 k-points) and 18 s (with a search for the band edges over many further k-points) on 16 vCPUs (Intel Xeon).", "Together these used 29 vCPU-minutes."]}}